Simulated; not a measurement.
{"formula": "HgZn3Se4", "space_group": "Pmn2_1", "property": "point defect", "of": {"defect": "Se vacancy", "site": ["Se", "2a", 0, 0.161, 0.3953]}, "method": {"name": "r²SCAN+rVV10 supercell at one k-point, searched from several starting structures in PBEsol, corrected for its size, and set against HSE06's band edges", "program": "VASP 6.6.1, with our DFT code for the band edges and the permittivity, and pydefect 0.10.1 for the correction", "known_error": "Seven anion vacancies' levels were 0.6 eV from measured ones on average; formation energies were 0.5 eV off for Schottky and Frenkel pairs, nearly all in halides, and a like calculation of neutral oxygen vacancies was 0.8 eV off."}, "notes": ["Only the nearest neighbours are listed, so longer bonds may be left out.", "The remaining notes are on the crystal's structure and ground state.", "Without spin–orbit coupling, a narrow gap in r²SCAN+rVV10 of a compound of Sb, Te, Hg or Tl can be too wide as well as too narrow."], "caution": "Some of these results are doubtful; see the notes after them.", "structure": {"cell": {"a": 8.127, "b": 7.031, "c": 6.69}, "sites": [["Hg", "2a", 0, 0.1651, 0], ["Zn", "2a", 0, 0.8261, 0.4948], ["Zn", "4b", 0.2495, 0.3357, 0.4927], ["Se", "2a", 0, 0.161, 0.3953], ["Se", "2a", 0, 0.8109, 0.86], ["Se", "4b", 0.2364, 0.6579, 0.3583]], "relaxed_in": "r²SCAN+rVV10", "starting_structure": "a calculated one from the Alexandria database"}, "values": {"host_band_gap_eV": 1.69, "stable_charges": [2, 0], "further_charges_may_be_stable": true, "transition_levels": [{"charges": "+2/0", "above_valence_band_eV": 0.5, "below_conduction_band_eV": 1.19}], "formation_energy_with_fermi_level_at_valence_band_top_eV": {"+2": 0.86, "0": 1.86}, "formation_energy_with_fermi_level_in_mid_gap_eV": 1.86, "growth_for_these_energies": {"favours_the_defect": "most", "chemical_potentials_from_elements_at_0_K_eV": {"Se": -0.51}, "in_equilibrium_with": ["the phases into which the crystal would decompose, in its place", "elemental Hg", "solid HgSe from the Materials Project"]}, "opposite_growth": {"chemical_potentials_from_elements_at_0_K_eV": {"Se": 0.0}, "in_equilibrium_with": ["the phases into which the crystal would decompose, in its place", "elemental Se"], "adds_to_formation_energy_eV": 0.51}}, "ground_state": {"method": "r²SCAN+rVV10", "program": "our DFT code", "energy_above_hull_meV_per_atom": 15, "magnetic_order": "none"}, "notes_on_the_results": {"notes": ["Charges from +2 to 0 were calculated, in a supercell of 48 atoms whose images lie 9.7 Å apart. There, at one mean-value k-point, away from Γ, VASP relaxed ten defect structures with PBEsol, and then, with r²SCAN+rVV10, the best at each charge that the defect held. A relaxation stops, often at its first step in the second functional, once it is predicted to gain under 4 meV more in the first or 8 meV in the second, and that gain is counted. One that runs out of steps may have up to 50 meV left. The size correction (after Kumagai and Oba) uses a static permittivity of 10.9 to 11.7 by axis. Of three sites it is on the one that is lowest at a charge of +2, by 0.03 and 0.06 eV in PBEsol. Its other charges were started only there, and on another site its levels may differ.", "Aligned by the mean electrostatic potential, HSE06's valence-band top lies 0.30 eV below r²SCAN+rVV10's, and its conduction-band bottom 0.28 eV above r²SCAN+rVV10's, whose gap is 1.12 eV with the supercell's settings. These values leave out spin–orbit coupling, which narrows the ground state's gap by 0.10 eV. Unless it is said below, a deep level stays put while those edges move, so its depth changes by that edge's shift.", "The level (+2/0) takes more than one electron at once, and there the charge +1 lies at most 0.50 eV higher (which is what a free hole adds to the charge of 0), so the size of any negative U isn't known.", "At a charge of +2, its 3 nearest Zn (at first 2.45 Å away) move about 0.65 Å outwards, and its nearest Hg (at first 2.64 Å away) moves about 0.6 Å outwards. At a charge of 0, one Hg atom nearby moves 1.8 Å towards the site, and then has 2 Zn at 2.83 to 2.97 Å and 2 Se at 3.29 Å.", "These energies put the crystal 15 meV per atom above its competing phases of other formulas, which is within the functional's error, so it is taken as level with them, which narrows the chemical potentials' range or fixes them.", "No run was made at a negative charge, since the search stops where PBEsol shows no level of the defect's own for more electrons, so such a state isn't ruled out."]}, "run_times": {"this_property": ["Our DFT code, r²SCAN single point, 2 runs (16 atoms): 26 s (36 k-points) and 62 s (96 k-points) on 4 vCPUs (Intel Xeon).", "Our DFT code, r²SCAN single point with band energies (16 atoms, 36 k-points, bands at 72 k-points): 19 s on 16 vCPUs (AMD EPYC).", "Our DFT code, r²SCAN single point with band energies, 2 runs (16 atoms): 12 s (36 k-points, bands at 5 k-points) and 51 s (54 k-points, bands at 4 k-points) on 4 vCPUs.", "Our DFT code, HSE06 single point (16 atoms, 54 k-points): 4.9 min on 16 vCPUs (AMD EPYC).", "Our DFT code, r²SCAN DFPT Γ-point phonons, permittivity and Born charges with their ground state (16 atoms, 72 k-points, 150-point k-mesh for the density and further k-points of its own for the field's response): 16 min on 4 vCPUs (Intel Xeon 6975P-C).", "pydefect, finite-size charge corrections, 11 runs: 2 to 3 s each on 4 vCPUs, summing to 26 s.", "Its runs, timed or not, include those on the perfect crystal, and any on an element, but not those behind its hull of competing phases."]}}